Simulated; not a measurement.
{"series": "Hf(CH3O)(MeCp)2(CH3)* → Hf(CH3O)(MeCp)2(CH2)* + H* (MeCp is methylcyclopentadienyl, C6H7), on the clean faces of conductors", "what_changes": "the face", "about": "These values are gathered from the members' own records, and the series may have further members that aren't given here. A pair of members is compared in the methods that have both. The methods disagree on it if two put it in opposite orders, each by more than any stated margin, and it's otherwise too close to tell if one is within that margin. Signs are counted likewise. A percentage is null where the mean size is within the margin. Agreement between methods doesn't show that they're right.", "quantities": [{"quantity": "the reaction's energy, in eV", "methods_and_checks": ["Plane-wave PAW DFT. rev-vdW-DF2 made the structures and vibrations, from starts that learned potentials proposed, and r²SCAN+rVV10, optB88-vdW and RPBE are single points on those structures. optB88-vdW is close kin to rev-vdW-DF2, so their agreement shows little, and RPBE has no dispersion, so it binds large fragments too weakly. A star marks what is adsorbed. Each fragment is alone in its cell on a clean face, where a film that grows is crowded and rough. Energies are electronic, with no zero-point energy unless they say so. Against 9 binding energies of H, O and small molecules on Ru, Rh and Ir, derived from measurements, the mean absolute error was 0.33 eV (29% of the mean size) in rev-vdW-DF2, 0.49 (43%) in r²SCAN+rVV10, 0.33 (29%) in optB88-vdW and 0.29 (25%) in RPBE. In rev-vdW-DF2, all of them were too strong. RPBE's error is mostly that of NH₃ and two alkanes, which it binds too weakly or not at all. In rev-vdW-DF2, 7 differences between them of over 0.2 eV (0.61 on average) were 25% off, and 100% had the right sign. So rev-vdW-DF2 missed our pass mark (0.2 eV and 25%, with differences under 50% off and 85% right in sign). Trends between faces are barely tested. No measured case had a halogen, a precursor or a large ligand, or was on Mo or a compound. In all 26 whole reactions that were checked against tabulated enthalpies (of metal halides, carbonyls and RuO₄), all four methods put the way from the gaseous precursor to the film too far uphill, by a mean 1.6 to 1.9 eV a molecule (47% to 57% of the mean size). Their spread doesn't show this error, and how it's shared among the steps is unknown."], "members": [{"member": "HfN(100)", "r²SCAN+rVV10": -0.13, "optB88-vdW": -0.06, "RPBE": -0.2}, {"member": "HfSi(210)", "rev-vdW-DF2": -0.36, "r²SCAN+rVV10": -0.36, "optB88-vdW": -0.25, "RPBE": -0.04}]}, {"quantity": "the barrier, as the rise from the reactants to the highest of them, the top and the products, in eV", "methods_and_checks": ["Plane-wave PAW DFT. rev-vdW-DF2 made the structures and vibrations, from starts that learned potentials proposed, and r²SCAN+rVV10, optB88-vdW and RPBE are single points on those structures. optB88-vdW is close kin to rev-vdW-DF2, so their agreement shows little, and RPBE has no dispersion, so it binds large fragments too weakly. A star marks what is adsorbed. Each fragment is alone in its cell on a clean face, where a film that grows is crowded and rough. Energies are electronic, with no zero-point energy unless they say so. Against 15 barriers of small molecules on Ru, Rh, Ir and NiAl, derived from measurements (three are those of functionals that match molecular beams, one of them RPBE), the mean absolute error was 0.41 eV (46% of the mean size) in rev-vdW-DF2, 0.50 (55%) in r²SCAN+rVV10, 0.35 (39%) in optB88-vdW and 0.16 (18%) in RPBE. On average rev-vdW-DF2 put the 7 from the gas 0.56 eV (77%) too low, the 5 splittings on the surface 0.29 eV (31%) too low and the 3 recombinations 0.28 eV (22%) too high. In rev-vdW-DF2, 29 differences between them of over 0.2 eV (0.87 on average) were 58% off, and 86% had the right sign. So rev-vdW-DF2 missed our pass mark (0.2 eV and 25%, with differences under 50% off and 85% right in sign). RPBE met it. Trends between faces are barely tested. No measured case had a halogen, a precursor or a large ligand, or was on Mo or a silicide. In all 26 whole reactions that were checked against tabulated enthalpies (of metal halides, carbonyls and RuO₄), all four methods put the way from the gaseous precursor to the film too far uphill, by a mean 1.6 to 1.9 eV a molecule (47% to 57% of the mean size). Their spread doesn't show this error, and how it's shared among the steps is unknown."], "members": [{"member": "HfN(100)", "rev-vdW-DF2": 1.1, "r²SCAN+rVV10": 1.1, "optB88-vdW": 1.07, "RPBE": 1.16}, {"member": "HfSi(210)", "rev-vdW-DF2": 1.34, "r²SCAN+rVV10": 1.42, "optB88-vdW": 1.38, "RPBE": 1.59}], "agreement": {"margin": 0.05, "all methods but RPBE": {"on_each_member's_sign": {"agree": 2, "disagree": 0}, "on_each_pair's_order": {"agree": 1, "disagree": 0}}, "all methods": {"on_each_member's_sign": {"agree": 2, "disagree": 0}, "on_each_pair's_order": {"agree": 1, "disagree": 0}}, "r²SCAN+rVV10 against rev-vdW-DF2": {"on_each_member's_sign": {"agree": 2, "disagree": 0}, "on_each_pair's_order": {"agree": 1, "disagree": 0}, "mean_difference": 0.04, "mean_absolute_difference_as_percent_of_the_mean_size": 3.3, "mean_absolute_difference_in_changes_between_members_as_percent_of_their_mean_size": 33.3}, "optB88-vdW against rev-vdW-DF2": {"on_each_member's_sign": {"agree": 2, "disagree": 0}, "on_each_pair's_order": {"agree": 1, "disagree": 0}, "mean_difference": 0.005, "mean_absolute_difference_as_percent_of_the_mean_size": 2.9, "mean_absolute_difference_in_changes_between_members_as_percent_of_their_mean_size": 29.2}, "RPBE against rev-vdW-DF2": {"on_each_member's_sign": {"agree": 2, "disagree": 0}, "on_each_pair's_order": {"agree": 1, "disagree": 0}, "mean_difference": 0.155, "mean_absolute_difference_as_percent_of_the_mean_size": 12.7, "mean_absolute_difference_in_changes_between_members_as_percent_of_their_mean_size": 79.2}}}]}